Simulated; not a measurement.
{"formula": "Cu4PdS4", "space_group": "I-42m", "property": "optical response and colour of a metal", "method": {"name": "r²SCAN", "program": "dft", "known_error": "In our tests on 21 metals, its reflectance near 633 nm missed the measured one by 4 percentage points in the median, but by 19 to 28 in copper, TiN and AuAl₂, and in an earlier test by 38 in VN."}, "notes": ["The spectrum is that of independent particles, without local fields or spin–orbit coupling. The free electrons' damping isn't calculated, but taken as 0.1 eV. The transitions between bands are smeared by 0.1 eV, and their lifetimes, which would smooth peaks and dips, are left out.", "A reflectance is a flat surface's at normal incidence, and the colour is that of its mirror reflection in daylight. They and ε are means over polarisations. The film is free-standing and has that mean ε, and the sunlight is AM1.5G. The sphere is far smaller than the wavelength, and a value for a range is a mean over photon energy. The dip is the lowest clear local minimum from 390 to 750 nm, and its place is only rough.", "r²SCAN puts the filled d bands of Cu too high, so any transitions from them begin too low, in a true metal by some tenths of an eV.", "The lowest plasmon is taken as the first energy at which ε₁ rises through zero with an ε₂ under 2, or under 5 if that zero is sharp. The strongest peak of energy loss can lie far higher. Over 8 eV ε₁ often grazes zero, so the plasmon can be many eV wide, and another zero could have counted. Its energy hasn't been tested against measurement."], "structure": {"cell": {"a": 5.308, "c": 10.763}, "sites": [["Cu", "4c", 0, 0.5, 0], ["Cu", "4e", 0, 0, 0.2436], ["Pd", "2a", 0, 0, 0], ["S", "8i", 0.237, 0.237, 0.3707]], "relaxed_in": "r²SCAN", "starting_structure": "a calculated one from the Alexandria database"}, "values": {"unscreened_plasma_energy_of_free_electrons_eV": 2.86, "least_unscreened_plasma_energy_over_polarisations_eV": 2.22, "polarisation_of_plasmon_and_onset": "across c", "lowest_plasmon_eV": 19.19, "interband_onset_eV": null, "reflectance_percent": {"450 nm": 26, "550 nm": 30, "633 nm": 60, "650 nm": 61}, "permittivity_at_633_nm": {"ε1": -4.1, "ε2": 3.6}, "dip_in_reflectance": {"wavelength_nm": 480, "reflectance_percent": 23}, "interband_ε2": {"0.5 eV": 86, "0.75 eV": 46, "1 eV": 25, "1.25 eV": 11, "1.5 eV": 5.2, "2 eV": 3.2, "3 eV": 4.3, "5 eV": 4.9}, "plasmonic_quality_−ε1/ε2_at_633_nm": 1.1, "colour_CIELAB": {"L*": 67, "a*": 23, "b*": 16, "C*": 28}, "sunlight_absorbed_by_an_opaque_piece_percent": 41, "daylight_through_a_10_nm_film_percent": 71, "width_of_hyperbolic_range_eV": 0.0, "absorption_of_a_small_sphere_in_water_um2_per_um3": {"400 to 700 nm": 43, "700 to 1350 nm": 9.2}, "mean_interband_ε2_from_800_to_2500_nm": 29}, "ground_state": {"method": "r²SCAN", "program": "dft", "energy_above_hull_meV_per_atom": 110, "magnetic_order": "none"}, "notes_on_the_results": {"notes": ["The free electrons' plasma energy is 2.86 eV (3.1 across c and 2.2 along c). The plasmon is given for light polarised across c, where the crystal conducts best. That polarisation's ε₁ first rises through zero at 2.38 eV, but with an ε₂ of 3.4 that is too damped to count as a plasmon. With such a loss a zero counts only if its width is under a fifth of its energy, and this one's width is 1.26 eV. The lowest zero that is sharp, or has little loss, is the plasmon at 19.19 eV. By axis, the lowest plasmons are: none under 8 eV (a zero at 2.38 eV is too damped) across c and 3.46 eV (a zero at 0.12 eV is too damped) along c.", "Up to 8 eV, the mean ε₂ of the transitions between bands has local peaks of 4.8 at 2.8 eV and 7.0 at 6.2 eV. For light polarised across c, the ε₂ of the transitions between bands is already over 1 at 0.3 eV, the lowest energy that is looked at, so no onset is given. But it falls under 1 higher up. Counting only energies below 5 eV, it stays there longest from 3.42 eV, and that stretch ends at 3.85 eV. A clear window, in which it stays under 1 just above the plasmon, is looked for only where the plasmon lies under 5 eV.", "Between 0.5 and 5 eV, a small sphere of it in water absorbs with its most prominent peak at 2.06 eV, where its cross-section for each volume is 69 μm² per μm³ and ε is −2.5 + 2.8i for the polarisation that absorbs most. The sphere's plasmon needs ε₁ near −3.5 and a small ε₂.", "From 3.26 eV to 3.45 eV, ε₁ is negative for one polarisation and positive for another, and that is the widest of several such stretches. But to count as hyperbolic it has to be larger in size than ε₂ in both, and no such range is 0.05 eV wide. Within that stretch it comes nearest at 3.36 eV, where ε is 0.44 + 1.4i across c and −0.57 + 2.5i along c."]}, "run_times": {"this_property": ["r²SCAN single point with independent-particle optics (9 atoms, 392 k-points, 196-point k-mesh for the optics, 112 bands, k·p interpolation between the k-points): 63 s on 4 vCPUs (Intel Xeon)."]}}